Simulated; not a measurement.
{"material": "In₀.₁₂₅Al₀.₈₇₅N/GaN on GaN(0001)", "family": "junctions of wurtzite nitrides and oxides", "design": {"substrate": "GaN", "face": "0001", "first": "In0.125Al0.875N", "second": "GaN"}, "junction": "In₀.₁₂₅Al₀.₈₇₅N/GaN on GaN(0001)", "substrate": "GaN", "face": "0001", "method": "VASP. Each layer is strained to the substrate's lattice and relaxed in r²SCAN+rVV10. Its band edges are HSE06's, plus the shift that spin–orbit coupling gives the valence edge in r²SCAN. A superlattice of the two, relaxed in r²SCAN, lines them up. An alloy's conduction edge is the centre of its lowest unfolded valley.", "check_against_measurements": {"summary": "Against ten measured wurtzite junctions, all with GaN or ZnO as one side, changes in the barrier for holes were worse than predicting none. That comes from ScAlN on GaN, which missed a second-hand value (Jin et al., 2020, as quoted by Lonergan et al., 2026) by 0.79 eV. Our DFT code gives the same barrier within 0.01, and the cause is unchecked. Scandium was left out of these rules after that was seen. The other nine missed by 0.07 on average, where their measured barriers average only 0.11 and none is over 0.25, so they miss the bar too. Of four barriers for electrons, two came out at about half the measured value, and one at over twice it. Larger barriers are unchecked, and the gaps weren't scored.", "properties": {"barrier for electrons": {"bar": "missed, with only four measured junctions against the six needed, which were 0.18 eV off on barriers that average 0.33", "least_change_taken_as_resolved": "0.35 eV"}, "barrier for holes": {"bar": "missed, with an error in a change of 0.25 eV, or 0.09 without one junction with scandium, where predicting no change has 0.17 and the bar is half of that", "least_change_taken_as_resolved": "0.35 eV"}}, "failed": {"barrier for holes, counting one junction with scandium, which was then left out of the family": "an error in a change of 0.25 eV, against a bar of 0.09 and 0.17 for predicting no change"}}, "limits": "The atoms are at rest and the interfaces abrupt. Each layer is taken as coherent and uniform, whether or not it could be grown so. This method's gaps are mostly too small, by up to about 0.3 eV in cubic III–V compounds, 0.5 in cubic II–VI ones and 0.9 in ZnO, so it can close a narrow gap that is really open. On this polar face the layers' polarisation gives them fields. The barriers are the steps at the interfaces, without those. An alloy's small cell can split its top valence bands without any strain, which lifts its valence edge. The small cell also mixes the valleys, so the conduction edge can lie 0.3 eV above the cell's lowest level, and is then uncertain by about 0.1. The line-up is the mean over two cuts of the alloy's cell, of which the first is shown.", "definition": "A barrier is the step in energy that a carrier meets in passing from the first layer into the second, as the mean of the superlattice's two interfaces. For electrons it is the second layer's conduction edge less the first's, and for holes the first layer's valence edge less the second's.", "barriers_eV": {"HSE06": {"electrons": -0.651, "holes": -0.463}, "HSE06 with spin–orbit coupling": {"electrons": -0.651, "holes": -0.465}}, "alignment_as_calculated": "of type I, with both carriers in the second layer", "fields_along_0001_in_the_superlattices_layers_MV_per_cm": [4.2, -3.2], "first_layer": {"material": "In0.125Al0.875N", "cell": "one special quasirandom structure of 32 atoms", "unstrained_a_by_Vegards_law_A": 3.157, "mean_strain_in_plane_percent": 0.79, "strain_along_growth_axis_percent": -0.35, "mean_tensile_stress_in_plane_GPa": 3.5, "mean_bond_lengths_A": {"Al–N": 1.909, "In–N": 2.1}, "band_gap_eV": {"HSE06": 4.338, "HSE06 with spin–orbit coupling": 4.338}, "HSE06_valleys_above_conduction_edge_eV": {"Γ": [0.0], "U": [1.48, 1.49, 1.48], "K": [1.84], "M": [2.26, 2.24, 2.26]}, "r2SCAN_splitting_of_top_two_valence_bands_by_strain_and_the_cells_low_symmetry_eV": 0.122, "structure_before_relaxing": {"cell_A": [[6.364, 0.0, 0.0], [-3.182, 5.511, 0.0], [0.0, 0.0, 10.078]], "symbols": ["In", "N", "Al", "N", "Al", "N", "Al", "N", "Al", "N", "In", "N", "Al", "N", "Al", "N", "Al", "N", "Al", "N", "Al", "N", "Al", "N", "Al", "N", "Al", "N", "Al", "N", "Al", "N"], "positions_A": [[0.0, 1.837, 1.26], [0.0, 1.837, 3.149], [1.591, 0.919, 3.779], [1.591, 0.919, 0.63], [0.0, 1.837, 6.299], [0.0, 1.837, 8.189], [1.591, 0.919, 8.818], [1.591, 0.919, 5.669], [-1.591, 4.593, 1.26], [-1.591, 4.593, 3.149], [0.0, 3.674, 3.779], [0.0, 3.674, 0.63], [-1.591, 4.593, 6.299], [-1.591, 4.593, 8.189], [0.0, 3.674, 8.818], [0.0, 3.674, 5.669], [3.182, 1.837, 1.26], [3.182, 1.837, 3.149], [4.773, 0.919, 3.779], [4.773, 0.919, 0.63], [3.182, 1.837, 6.299], [3.182, 1.837, 8.189], [4.773, 0.919, 8.818], [4.773, 0.919, 5.669], [1.591, 4.593, 1.26], [1.591, 4.593, 3.149], [3.182, 3.674, 3.779], [3.182, 3.674, 0.63], [1.591, 4.593, 6.299], [1.591, 4.593, 8.189], [3.182, 3.674, 8.818], [3.182, 3.674, 5.669]]}, "structure_after_relaxing": {"cell_A": [[6.364, 0.0, 0.0], [-3.182, 5.511, 0.0], [0.0, 0.0, 10.091]], "symbols": ["In", "N", "Al", "N", "Al", "N", "Al", "N", "Al", "N", "In", "N", "Al", "N", "Al", "N", "Al", "N", "Al", "N", "Al", "N", "Al", "N", "Al", "N", "Al", "N", "Al", "N", "Al", "N"], "positions_A": [[-0.0, 1.823, 1.212], [-0.0, 1.698, 3.331], [1.598, 0.904, 3.81], [1.73, 0.857, 0.556], [-0.0, 1.807, 6.335], [-0.0, 1.82, 8.252], [1.617, 0.911, 8.773], [1.601, 0.899, 5.729], [-1.598, 4.612, 1.183], [-1.717, 4.679, 3.086], [0.0, 3.72, 3.814], [0.0, 3.822, 0.577], [-1.614, 4.589, 6.344], [-1.616, 4.591, 8.229], [0.0, 3.694, 8.759], [-0.0, 3.671, 5.941], [3.182, 1.826, 1.23], [3.182, 1.835, 3.18], [4.766, 0.904, 3.81], [4.634, 0.857, 0.556], [3.182, 1.84, 6.282], [3.182, 1.85, 8.177], [4.747, 0.911, 8.773], [4.763, 0.899, 5.729], [1.598, 4.612, 1.183], [1.717, 4.679, 3.086], [3.182, 3.693, 3.738], [3.182, 3.661, 0.63], [1.614, 4.589, 6.344], [1.616, 4.591, 8.229], [3.182, 3.663, 8.812], [3.182, 3.676, 5.674]]}}, "second_layer": {"material": "GaN", "cell": "four atoms", "unstrained_a_by_Vegards_law_A": 3.182, "mean_strain_in_plane_percent": 0.0, "strain_along_growth_axis_percent": -0.0, "mean_tensile_stress_in_plane_GPa": 0.0, "mean_bond_lengths_A": {"Ga–N": 1.947}, "band_gap_eV": {"HSE06": 3.224, "HSE06 with spin–orbit coupling": 3.223}, "HSE06_valleys_above_conduction_edge_eV": {"Γ": [-0.0], "U": [2.18, 2.18, 2.18], "K": [3.11], "M": [3.15, 3.15, 3.15]}, "r2SCAN_splitting_of_top_two_valence_bands_eV": 0.004, "structure_before_relaxing": {"cell_A": [[3.182, 0.0, 0.0], [-1.591, 2.756, 0.0], [0.0, 0.0, 5.181]], "symbols": ["Ga", "N", "Ga", "N"], "positions_A": [[0.0, 1.837, 1.295], [0.0, 1.837, 3.238], [1.591, 0.919, 3.886], [1.591, 0.919, 0.648]]}, "structure_after_relaxing": {"cell_A": [[3.182, 0.0, 0.0], [-1.591, 2.756, 0.0], [0.0, 0.0, 5.181]], "symbols": ["Ga", "N", "Ga", "N"], "positions_A": [[0.0, 1.837, 1.291], [0.0, 1.837, 3.243], [1.591, 0.919, 3.881], [1.591, 0.919, 0.652]]}}, "superlattice_before_relaxing": {"cell_A": [[6.364, 0.0, 0.0], [-3.182, 5.511, 0.0], [0.0, 0.0, 30.679]], "symbols": ["In", "N", "Al", "N", "Al", "N", "Al", "N", "Al", "N", "In", "N", "Al", "N", "Al", "N", "Al", "N", "Al", "N", "Al", "N", "Al", "N", "Al", "N", "Al", "N", "Al", "N", "Al", "N", "In", "N", "Al", "N", "Al", "N", "In", "N", "Al", "N", "Al", "N", "Al", "N", "Al", "N", "Ga", "N", "Ga", "N", "Ga", "N", "Ga", "N", "Ga", "N", "Ga", "N", "Ga", "N", "Ga", "N", "Ga", "N", "Ga", "N", "Ga", "N", "Ga", "N", "Ga", "N", "Ga", "N", "Ga", "N", "Ga", "N", "Ga", "N", "Ga", "N", "Ga", "N", "Ga", "N", "Ga", "N", "Ga", "N", "Ga", "N", "Ga", "N"], "positions_A": [[-0.0, 1.823, 1.212], [-0.0, 1.698, 3.331], [1.598, 0.904, 3.81], [1.73, 0.857, 0.556], [-0.0, 1.807, 6.335], [-0.0, 1.82, 8.252], [1.617, 0.911, 8.773], [1.601, 0.899, 5.729], [-1.598, 4.612, 1.183], [-1.717, 4.679, 3.086], [-0.0, 3.72, 3.814], [-0.0, 3.822, 0.577], [-1.614, 4.589, 6.344], [-1.616, 4.591, 8.229], [-0.0, 3.694, 8.759], [-0.0, 3.671, 5.941], [3.182, 1.826, 1.23], [3.182, 1.835, 3.18], [4.766, 0.904, 3.81], [4.634, 0.857, 0.556], [3.182, 1.84, 6.282], [3.182, 1.85, 8.177], [4.747, 0.911, 8.773], [4.763, 0.899, 5.729], [1.598, 4.612, 1.183], [1.717, 4.679, 3.086], [3.182, 3.693, 3.738], [3.182, 3.661, 0.63], [1.614, 4.589, 6.344], [1.616, 4.591, 8.229], [3.182, 3.663, 8.812], [3.182, 3.676, 5.674], [-0.0, 1.823, 11.303], [-0.0, 1.698, 13.422], [1.598, 0.904, 13.901], [1.73, 0.857, 10.647], [-1.598, 4.612, 11.274], [-1.717, 4.679, 13.177], [-0.0, 3.72, 13.905], [-0.0, 3.822, 10.668], [3.182, 1.826, 11.321], [3.182, 1.835, 13.271], [4.766, 0.904, 13.901], [4.634, 0.857, 10.647], [1.598, 4.612, 11.274], [1.717, 4.679, 13.177], [3.182, 3.693, 13.83], [3.182, 3.661, 10.722], [0.0, 1.837, 16.427], [-0.0, 1.837, 18.379], [1.591, 0.919, 19.018], [1.591, 0.919, 15.789], [0.0, 1.837, 21.608], [-0.0, 1.837, 23.56], [1.591, 0.919, 24.199], [1.591, 0.919, 20.97], [0.0, 1.837, 26.789], [-0.0, 1.837, 28.741], [1.591, 0.919, 29.379], [1.591, 0.919, 26.151], [-1.591, 4.593, 16.427], [-1.591, 4.593, 18.379], [-0.0, 3.674, 19.018], [0.0, 3.674, 15.789], [-1.591, 4.593, 21.608], [-1.591, 4.593, 23.56], [-0.0, 3.674, 24.199], [0.0, 3.674, 20.97], [-1.591, 4.593, 26.789], [-1.591, 4.593, 28.741], [-0.0, 3.674, 29.379], [0.0, 3.674, 26.151], [3.182, 1.837, 16.427], [3.182, 1.837, 18.379], [4.773, 0.919, 19.018], [4.773, 0.919, 15.789], [3.182, 1.837, 21.608], [3.182, 1.837, 23.56], [4.773, 0.919, 24.199], [4.773, 0.919, 20.97], [3.182, 1.837, 26.789], [3.182, 1.837, 28.741], [4.773, 0.919, 29.379], [4.773, 0.919, 26.151], [1.591, 4.593, 16.427], [1.591, 4.593, 18.379], [3.182, 3.674, 19.018], [3.182, 3.674, 15.789], [1.591, 4.593, 21.608], [1.591, 4.593, 23.56], [3.182, 3.674, 24.199], [3.182, 3.674, 20.97], [1.591, 4.593, 26.789], [1.591, 4.593, 28.741], [3.182, 3.674, 29.379], [3.182, 3.674, 26.151]]}, "superlattice_after_relaxing": {"cell_A": [[6.364, 0.0, 0.0], [-3.182, 5.511, 0.0], [0.0, 0.0, 30.679]], "symbols": ["In", "N", "Al", "N", "Al", "N", "Al", "N", "Al", "N", "In", "N", "Al", "N", "Al", "N", "Al", "N", "Al", "N", "Al", "N", "Al", "N", "Al", "N", "Al", "N", "Al", "N", "Al", "N", "In", "N", "Al", "N", "Al", "N", "In", "N", "Al", "N", "Al", "N", "Al", "N", "Al", "N", "Ga", "N", "Ga", "N", "Ga", "N", "Ga", "N", "Ga", "N", "Ga", "N", "Ga", "N", "Ga", "N", "Ga", "N", "Ga", "N", "Ga", "N", "Ga", "N", "Ga", "N", "Ga", "N", "Ga", "N", "Ga", "N", "Ga", "N", "Ga", "N", "Ga", "N", "Ga", "N", "Ga", "N", "Ga", "N", "Ga", "N", "Ga", "N"], "positions_A": [[0.0, 1.826, 1.236], [-0.0, 1.703, 3.345], [1.597, 0.91, 3.827], [1.73, 0.86, 0.587], [-0.0, 1.81, 6.341], [-0.0, 1.822, 8.244], [1.617, 0.913, 8.77], [1.602, 0.903, 5.732], [-1.602, 4.62, 1.218], [-1.72, 4.685, 3.105], [-0.0, 3.724, 3.828], [-0.0, 3.833, 0.632], [-1.614, 4.593, 6.35], [-1.617, 4.593, 8.221], [-0.0, 3.696, 8.756], [-0.0, 3.675, 5.943], [3.182, 1.834, 1.251], [3.182, 1.841, 3.19], [4.767, 0.91, 3.827], [4.634, 0.86, 0.587], [3.182, 1.843, 6.29], [3.182, 1.852, 8.173], [4.747, 0.913, 8.77], [4.762, 0.903, 5.732], [1.602, 4.62, 1.218], [1.719, 4.685, 3.105], [3.182, 3.698, 3.761], [3.182, 3.673, 0.662], [1.613, 4.593, 6.35], [1.617, 4.593, 8.221], [3.182, 3.666, 8.808], [3.182, 3.679, 5.679], [0.0, 1.825, 11.29], [0.0, 1.695, 13.394], [1.6, 0.9, 13.868], [1.73, 0.856, 10.632], [-1.597, 4.612, 11.262], [-1.716, 4.673, 13.153], [-0.0, 3.716, 13.892], [-0.0, 3.823, 10.65], [3.182, 1.825, 11.306], [3.182, 1.833, 13.24], [4.764, 0.9, 13.868], [4.634, 0.856, 10.632], [1.597, 4.612, 11.262], [1.716, 4.673, 13.153], [3.182, 3.688, 13.803], [3.182, 3.661, 10.705], [0.0, 1.789, 16.44], [0.0, 1.81, 18.399], [1.593, 0.912, 19.032], [1.606, 0.891, 15.77], [0.0, 1.836, 21.603], [0.0, 1.84, 23.557], [1.588, 0.92, 24.187], [1.594, 0.916, 20.984], [-0.0, 1.846, 26.783], [-0.0, 1.85, 28.755], [1.616, 0.921, 29.331], [1.586, 0.925, 26.142], [-1.618, 4.586, 16.472], [-1.607, 4.587, 18.418], [0.0, 3.66, 19.0], [0.0, 3.663, 15.997], [-1.586, 4.588, 21.603], [-1.588, 4.595, 23.557], [0.0, 3.675, 24.187], [0.0, 3.668, 20.965], [-1.595, 4.596, 26.762], [-1.599, 4.596, 28.712], [-0.0, 3.709, 29.353], [-0.0, 3.679, 26.143], [3.182, 1.83, 16.417], [3.182, 1.831, 18.381], [4.771, 0.912, 19.032], [4.759, 0.891, 15.77], [3.182, 1.831, 21.616], [3.182, 1.836, 23.567], [4.776, 0.92, 24.187], [4.77, 0.916, 20.984], [3.182, 1.85, 26.747], [3.182, 1.859, 28.691], [4.748, 0.921, 29.331], [4.778, 0.925, 26.142], [1.618, 4.586, 16.472], [1.607, 4.587, 18.418], [3.182, 3.659, 19.046], [3.182, 3.666, 15.73], [1.586, 4.588, 21.603], [1.588, 4.595, 23.557], [3.182, 3.679, 24.175], [3.182, 3.666, 20.994], [1.595, 4.596, 26.762], [1.599, 4.596, 28.712], [3.182, 3.677, 29.363], [3.182, 3.684, 26.125]]}, "run_times": ["r²SCAN+rVV10 relaxation of a strained layer in VASP, 2 runs (4 to 32 atoms): 84 to 1,568 s each on 16 vCPUs (AMD EPYC, Intel Xeon).", "r²SCAN and HSE06 levels of a strained layer in VASP, 2 runs (4 to 32 atoms): 319 to 1,230 s each on 16 vCPUs (AMD EPYC).", "r²SCAN levels of a strained layer, without and with spin–orbit coupling, in VASP, 2 runs (4 to 32 atoms): 88 to 554 s each on 16 vCPUs (AMD EPYC).", "r²SCAN relaxation of the superlattice in VASP, 2 runs (96 atoms): 3,651 to 4,209 s each on 60 vCPUs (Intel Xeon)."]}